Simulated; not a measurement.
{"formula": "BaCa2Pt7B2", "space_group": "R-3m", "property": "orbital make-up of the electronic states", "method": {"name": "r²SCAN, with Löwdin's projections of the states", "program": "our DFT code", "known_error": "In our tests on 61 crystals, our DFT code and VASP agreed within 0.05 eV on a centre and 1 point on a share nine times in ten, but another choice of orbitals often changes a share by 10 to 60% of itself, and typically moves a centre by 0.1 eV, or by 0.3 for an early metal's d and 0.7 for a metal's p."}, "notes": ["Our DFT code projects the states on free atoms' orbitals, made orthogonal by Löwdin's method, and our own script averages over energy, so counts and shares are approximate.", "A shell's centre is the mean energy of the middle 80% of its filled states, over all its element's atoms, and its marks are the means around their 10% and 90% points. Its count includes its share of the bonds, so a formally empty shell has one too.", "Energies are from the Fermi level, and states are counted down to −12 eV, or −17 for Ba 5p and B 2p. A shell may have gaps between its marks, so its centre is a mean and needn't be a level. Weight in a distant band can pull a mark far out, and the centre too.", "Densities of states are of both spins, and are converged to about 5%, except beside narrow peaks and in dips. Those at the Fermi level are averaged over about 0.1 eV, so beside a steep edge they take in its tail.", "The rest of the states lies in shells that aren't named, such as most elements' outer s, or in no orbital, as between the atoms. Most metals' empty p shells aren't projected on, so their neighbours' counts and shares take in part of that weight.", "The empty d shells of Ba and Ca are projected on for the shares, and not for the counts.", "The d shells of Ba and Ca are wide enough to take in part of the neighbours' states, so their weight at the Fermi level can be too high.", "These states are calculated without spin–orbit coupling, which would split Ba 5p and Pt 5d."], "structure": {"cell": {"a": 5.604, "c": 22.762}, "sites": [["Ba", "3a", 0, 0, 0], ["Ca", "6c", 0, 0, 0.1468], ["Pt", "3b", 0, 0, 0.5], ["Pt", "18h", 0.1653, 0.8347, 0.4], ["B", "6c", 0, 0, 0.3306]], "relaxed_in": "r²SCAN", "starting_structure": "a calculated one from the Open Quantum Materials Database"}, "values": {"filled_shells": {"Ba 5p": {"electrons_per_atom": 5.9, "centre_eV": -13.26, "lower_mark_eV": -13.5, "upper_mark_eV": -9.4}, "Pt 5d": {"electrons_per_atom": 9.0, "centre_eV": -3.57, "lower_mark_eV": -6.0, "upper_mark_eV": -1.6}, "B 2p": {"electrons_per_atom": 2.6, "centre_eV": -5.13, "lower_mark_eV": -7.9, "upper_mark_eV": -1.0}}, "states_at_the_fermi_level_per_eV_per_atom": 0.23, "mean_states_per_eV_per_atom_in_ranges_from_the_fermi_level": {"−1.5 to 0 eV": 0.46, "−0.3 to 0 eV": 0.21, "0 to 0.3 eV": 0.28, "0 to 1.5 eV": 0.36}, "shares_at_the_fermi_level_percent": {"Pt 5d": 34, "B 2p": 18, "Ca 3d": 13, "Ba 5d": 6, "the rest": 30}, "states_at_the_fermi_level_per_eV_per_atom_of_its_element": {"Ba 5d": 0.17, "Ca 3d": 0.18, "Pt 5d": 0.14, "B 2p": 0.25}}, "ground_state": {"method": "r²SCAN", "program": "our DFT code", "energy_above_hull_meV_per_atom": 72, "magnetic_order": "none"}, "notes_on_the_results": {"notes": ["Within 1.5 eV of the Fermi level the density of states, per eV and atom and averaged over about 0.1 eV, is highest (0.71) at −1.25 eV. Within 1.5 eV of the Fermi level it is lowest (0.19) at −0.10 eV."]}, "run_times": {"this_property": ["Our DFT code, r²SCAN single point with density of states, 2 runs (12 atoms, 8×8×8 k-mesh, 14×14×14 k-mesh for the density of states): 24 to 28 s each on 16 vCPUs (AMD EPYC).", "Of these, the runs added for the analysis of the shells (methods run: r²SCAN) used 6.4 vCPU-minutes.", "Of these, the runs added for the analysis of the Fermi level (methods run: r²SCAN) used 7.5 vCPU-minutes.", "A calculation may also rest on runs that weren't added for it."]}}